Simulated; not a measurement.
{"formula": "Mn2Al3Si3O11(OH)3", "space_group": "P2_1/m", "property": "the elastic constants, and the bulk, shear and Young's moduli", "method": {"name": "small strains, starting from the crystal as relaxed in optB86b-vdW", "program": "VASP 6.6.1", "run_in": "optB86b-vdW", "as_run": ["VASP strained the relaxed crystal, in optB86b-vdW."], "in_general": "The cell is strained slightly along each independent direction, its atoms are relaxed, and the elastic constants are read from the stresses, in the ground state's own method and magnetic order. The moduli are Hill's means for a dense polycrystal at 0 K. They say how a perfect crystal gives at first, and nothing of when it yields or breaks. Our DFT code, VASP or ABINIT gives the forces and stresses, and our own scripts fit the constants to them. Outside our DFT code they also relax the atoms, and they correct VASP's stress for its cutoff.", "caveats": ["This is ideal sursassite. The mineral also holds some Ca, Mg and Fe."]}, "notes": ["VASP strained the relaxed crystal, in optB86b-vdW."], "structure": {"cell": {"a": 8.672, "b": 5.773, "c": 9.698, "beta": 109.09}, "sites": [["Mn", "2e", 0.2474, 0.25, 0.3285], ["Mn", "2e", 0.3344, 0.25, 0.6878], ["Al", "2a", 0, 0, 0], ["Al", "2b", 0.5, 0, 0], ["Al", "2c", 0, 0, 0.5], ["H", "2e", 0.0552, 0.25, 0.7355], ["H", "2e", 0.2104, 0.25, 0.9702], ["H", "2e", 0.4463, 0.25, 0.1778], ["Si", "2e", 0.6552, 0.25, 0.4872], ["Si", "2e", 0.7071, 0.25, 0.8052], ["Si", "2e", 0.8066, 0.25, 0.1947], ["O", "2e", 0.0591, 0.25, 0.6322], ["O", "2e", 0.0892, 0.25, 0.9234], ["O", "2e", 0.4107, 0.25, 0.067], ["O", "2e", 0.4911, 0.25, 0.349], ["O", "2e", 0.5722, 0.25, 0.894], ["O", "2e", 0.5878, 0.25, 0.6312], ["O", "2e", 0.9105, 0.25, 0.0802], ["O", "2e", 0.9511, 0.25, 0.3604], ["O", "4f", 0.1845, 0.5147, 0.1702], ["O", "4f", 0.2291, 0.5124, 0.5008], ["O", "4f", 0.3094, 0.5208, 0.831]], "relaxed_in": "optB86b-vdW", "starting_structure": "a measured one from the Crystallography Open Database"}, "values": {"bulk_modulus_in_GPa": 139, "shear_modulus_in_GPa": 78, "Young's_modulus_in_GPa": 197}, "notes_on_the_results": {"notes": ["Elastic constants in GPa (atoms relaxed under strains of about 1%, x along a and y in the plane of a and b): C₁₁ = 222, C₁₂ = 90.7, C₁₃ = 84.0, C₂₂ = 284, C₂₃ = 67.4, C₃₃ = 270, C₄₄ = 59.7, C₅₅ = 78.6, C₆₆ = 86.6, C₁₅ = 21.3, C₂₅ = 14.9, C₃₅ = −1.3, C₄₆ = 15.5.", "A polycrystal, by Hill's mean: bulk modulus 139 GPa, shear modulus 77.9 GPa, Young's modulus 197 GPa, Poisson's ratio 0.26."]}, "run_times": {"this_calculation": ["The learned potential PET-OMat, finite-difference Hessian to precondition DFT's relaxation, 9 runs (50 atoms): 18 to 26 s each on 4 vCPUs (Intel Xeon), summing to 3.3 min.", "VASP, optB86b-vdW relaxation in a fixed cell for the elastic constants, 9 runs (50 atoms, 50 k-points, spin-polarised): from 26 min (3 steps) to 45 min (4 steps) on 32 vCPUs, summing to 4.8 h.", "Together these used 155 vCPU-hours."]}}